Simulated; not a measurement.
{"material": "amorphous Ba₂Ta₂O₇ on Si", "family": "amorphous insulators on silicon, germanium and other cubic channels", "design": {"channel": "Si", "host": "Ta", "guest": "Ba", "share": 0.5, "nitrogen": 0}, "what": "one periodic stack of amorphous Ba₂Ta₂O₇ and Si(001), with two interfaces", "formula": "Ba18Ta18O79Si88", "method": "A stack is periodic, with two abrupt interfaces on Si(001), and has no native oxide, interlayer, hydrogen or fixed charge. The insulator has just enough extra anions to take the electrons of the faces' cut bonds. The insulator was melted and quenched between the faces by the learned potential PET-MAD, with every mass set to 25 u, under restraints that keep the channel whole, its back bonds free of anions, the anions apart and the film unpolarised. Then r²SCAN relaxed it for up to about eight steps at one k-point, with the channel's inner planes held, and lined up the two sides by the potentials at their atoms. The insulator's edges are medians over 6 cells of the glass alone, which PET-MAD quenched and r²SCAN relaxed. They are from PBE0 with 1/ε∞ of exact exchange, in one snapshot of PET-MAD's zero-point and 300 K vibrations. The channel's edges are HSE06's at r²SCAN's lattice, with the valence edge raised as spin–orbit coupling raises r²SCAN's. The code is our DFT code, but for the channel's lattice and spin–orbit shift and the glass's ε∞, which are VASP's.", "check_against_measurements": {"summary": "This method failed its check, against internal photoemission from one group on 12 channels and photoemission from seven groups on silicon. Between channels, a change in the insulator's conduction edge over the channel's valence edge was 0.68 eV off (root mean square), where 0.5 was allowed and predicting no change gives 0.70. A change of insulator was 0.69 eV off for electrons, against 0.64, and 0.87 for holes, against 0.92. Without silica, both were about twice as far off as predicting no change. Against internal photoemission, the conduction edges of insulators other than silica lay 0.5 eV too low on silicon, on average, and 0.5 eV too high on germanium. Barriers for holes were 0.7 eV too high on average, and Al₂O₃'s and HfO₂'s on silicon 0.9 to 2.3 eV too high. Nine of the alloy channels weren't compared, SiGe among them. The channel's gap, which the barrier for electrons subtracts, is unchecked, as are the density, the permittivity and the bonds.", "properties": {}}, "caveats": ["The potential feels no long-range field, and it sets where the ions near the interface end up, and so the interface's dipole. Melting eight pairs again in r²SCAN moved their mean barriers by up to 0.7 eV, and the standard errors leave that out.", "A stack has a gap if r²SCAN gives it over 0.3 eV at its one k-point. The others are averaged in, and the mean is unsound if they are the majority.", "By our own rule, a cell is partly crystallised if its cations' strongest Bragg peak is over half a perfect crystal's. Glassy ones have 0.15 to 0.4 of it, and some lie between.", "The hybrid's gaps of these glasses can miss those of real films by about 2 eV either way. Silica's is 9.9 eV against a measured 8.9 (Afanas'ev and Stesmans, 2000)."], "against_photoemission": "This very pair wasn't compared. In the check's Ta₂O₅ on Si, the barrier for holes is 0.53 eV above one group's measured value. This design may miss by another amount.", "this_stack": {"electron_barrier_ev": 1.22, "hole_barrier_ev": 3.879, "r2scan_gap_at_one_k_point_ev": 1.207}, "mean_of_all_stacks": {"electron_barrier_ev": 1.312, "hole_barrier_ev": 3.787, "percent_with_a_gap": 100.0}, "partly_crystallised": false, "strongest_bragg_peak_of_the_cations": 0.261, "mean_atom_of_the_channel_faces": {"bonds_to_insulator_anions": 2.0, "bonds_to_insulator_cations": 0.0, "bonds_along_the_face": 0.0, "share_with_under_four_bonds": 0.0}, "largest_force_left_ev_angstrom": 0.476, "quench_ps": 13.8, "structure_from_learned_potential": {"lattice_angstrom": [[10.88, 0.0, 0.0], [0.0, 10.88, 0.0], [0.0, 0.0, 33.479]], "sites_fractional": [["Si", 0.011, 0.0182, 0.4083], ["Si", 0.2261, 0.2254, 0.41], ["Si", 0.0186, 0.514, 0.4063], ["Si", 0.2229, 0.7328, 0.4056], ["Si", 0.5198, 0.0041, 0.4059], ["Si", 0.7173, 0.2302, 0.4133], ["Si", 0.5105, 0.5185, 0.4021], ["Si", 0.7266, 0.7182, 0.4081], ["Si", 0.1278, 0.3715, 0.3676], ["Si", 0.3735, 0.1208, 0.3692], ["Si", 0.1159, 0.876, 0.3661], ["Si", 0.3706, 0.6313, 0.3648], ["Si", 0.6241, 0.3722, 0.3667], ["Si", 0.8681, 0.1306, 0.3698], ["Si", 0.6294, 0.8668, 0.3654], ["Si", 0.8723, 0.6181, 0.3661], ["Si", 0.997, 0.2501, 0.3268], ["Si", 0.2489, 0.9981, 0.3264], ["Si", 0.9943, 0.7483, 0.3254], ["Si", 0.2501, 0.4979, 0.3256], ["Si", 0.4965, 0.2477, 0.3265], ["Si", 0.7525, 0.0, 0.3263], ["Si", 0.4983, 0.752, 0.3244], ["Si", 0.7498, 0.4944, 0.3251], ["Si", 0.125, 0.125, 0.2843], ["Si", 0.375, 0.375, 0.2843], ["Si", 0.125, 0.625, 0.2843], ["Si", 0.375, 0.875, 0.2843], ["Si", 0.625, 0.125, 0.2843], ["Si", 0.875, 0.375, 0.2843], ["Si", 0.625, 0.625, 0.2843], ["Si", 0.875, 0.875, 0.2843], ["Si", 0.0, 0.0, 0.2437], ["Si", 0.25, 0.25, 0.2437], ["Si", 0.0, 0.5, 0.2437], ["Si", 0.25, 0.75, 0.2437], ["Si", 0.5, 0.0, 0.2437], ["Si", 0.75, 0.25, 0.2437], ["Si", 0.5, 0.5, 0.2437], ["Si", 0.75, 0.75, 0.2437], ["Si", 0.125, 0.375, 0.2031], ["Si", 0.375, 0.125, 0.2031], ["Si", 0.125, 0.875, 0.2031], ["Si", 0.375, 0.625, 0.2031], ["Si", 0.625, 0.375, 0.2031], ["Si", 0.875, 0.125, 0.2031], ["Si", 0.625, 0.875, 0.2031], ["Si", 0.875, 0.625, 0.2031], ["Si", 0.0, 0.25, 0.1625], ["Si", 0.25, 0.0, 0.1625], ["Si", 0.0, 0.75, 0.1625], ["Si", 0.25, 0.5, 0.1625], ["Si", 0.5, 0.25, 0.1625], ["Si", 0.75, 0.0, 0.1625], ["Si", 0.5, 0.75, 0.1625], ["Si", 0.75, 0.5, 0.1625], ["Si", 0.125, 0.125, 0.1219], ["Si", 0.375, 0.375, 0.1219], ["Si", 0.125, 0.625, 0.1219], ["Si", 0.375, 0.875, 0.1219], ["Si", 0.625, 0.125, 0.1219], ["Si", 0.875, 0.375, 0.1219], ["Si", 0.625, 0.625, 0.1219], ["Si", 0.875, 0.875, 0.1219], ["Si", 0.0004, 0.9977, 0.081], ["Si", 0.2476, 0.2538, 0.0831], ["Si", 0.9999, 0.5012, 0.0793], ["Si", 0.2475, 0.7503, 0.0797], ["Si", 0.5021, 0.9985, 0.0819], ["Si", 0.7528, 0.2482, 0.0797], ["Si", 0.5004, 0.4989, 0.0809], ["Si", 0.7523, 0.7483, 0.0815], ["Si", 0.126, 0.372, 0.0399], ["Si", 0.3764, 0.13, 0.0452], ["Si", 0.1183, 0.8714, 0.0381], ["Si", 0.3718, 0.622, 0.0401], ["Si", 0.6294, 0.3763, 0.0396], ["Si", 0.8777, 0.1194, 0.039], ["Si", 0.6253, 0.872, 0.0417], ["Si", 0.8775, 0.6304, 0.0382], ["Si", 0.0216, 0.2271, 0.999], ["Si", 0.2362, 0.0227, 0.0066], ["Si", 0.975, 0.7725, 0.9925], ["Si", 0.2729, 0.4741, 0.9992], ["Si", 0.4814, 0.2662, 0.0024], ["Si", 0.7637, 0.9762, 0.9999], ["Si", 0.5167, 0.7298, 0.002], ["Si", 0.7301, 0.5259, 0.9992], ["Ta", 0.2371, 0.1174, 0.9255], ["Ta", 0.5229, 0.8435, 0.6215], ["O", 0.1783, 0.1985, 0.537], ["O", 0.2684, 0.7976, 0.4476], ["Ta", 0.4824, 0.7431, 0.903], ["O", 0.7498, 0.2675, 0.4587], ["O", 0.7096, 0.8042, 0.7948], ["O", 0.6467, 0.9476, 0.7219], ["Ba", 0.7823, 0.9719, 0.8518], ["Ta", 0.2437, 0.3302, 0.5098], ["Ta", 0.252, 0.4164, 0.672], ["O", 0.3826, 0.3731, 0.989], ["O", 0.8633, 0.4643, 0.5922], ["Ba", 0.9191, 0.3002, 0.7037], ["Ba", 0.5722, 0.4418, 0.4948], ["O", 0.0811, 0.9168, 0.5712], ["O", 0.5771, 0.5983, 0.5684], ["O", 0.6156, 0.6179, 0.421], ["Ta", 0.4141, 0.7993, 0.4847], ["O", 0.0808, 0.092, 0.7441], ["O", 0.1241, 0.116, 0.4203], ["O", 0.4674, 0.7816, 0.9592], ["O", 0.0193, 0.18, 0.6337], ["O", 0.7053, 0.4592, 0.8219], ["Ba", 0.6416, 0.3979, 0.9015], ["O", 0.6868, 0.0239, 0.9613], ["O", 0.8685, 0.351, 0.868], ["O", 0.8636, 0.6668, 0.8429], ["O", 0.605, 0.6763, 0.8626], ["O", 0.1241, 0.0346, 0.8985], ["O", 0.4657, 0.3952, 0.7813], ["O", 0.4225, 0.3596, 0.8739], ["Ba", 0.2973, 0.5973, 0.5713], ["O", 0.9619, 0.4712, 0.448], ["O", 0.3937, 0.6412, 0.501], ["O", 0.3638, 0.7922, 0.6131], ["O", 0.4846, 0.9331, 0.4472], ["O", 0.2271, 0.5118, 0.9548], ["O", 0.11, 0.47, 0.6422], ["Ba", 0.3293, 0.7656, 0.6985], ["O", 0.1783, 0.1935, 0.8184], ["Ta", 0.6805, 0.7048, 0.5418], ["Ba", 0.7727, 0.7348, 0.7011], ["Ba", 0.1138, 0.794, 0.8813], ["O", 0.7302, 0.297, 0.7673], ["O", 0.441, 0.5722, 0.9134], ["O", 0.9648, 0.2808, 0.96], ["Ta", 0.6143, 0.4273, 0.7586], ["O", 0.6463, 0.8359, 0.5822], ["O", 0.3847, 0.3719, 0.5358], ["O", 0.568, 0.7449, 0.6647], ["Ta", 0.9513, 0.8223, 0.5882], ["O", 0.5776, 0.9032, 0.8996], ["O", 0.1402, 0.1298, 0.9845], ["Ba", 0.6256, 0.4599, 0.631], ["O", 0.3136, 0.2381, 0.6678], ["O", 0.89, 0.7208, 0.6349], ["O", 0.2039, 0.5189, 0.8673], ["O", 0.7724, 0.5815, 0.5162], ["Ba", 0.215, 0.4363, 0.7856], ["O", 0.1368, 0.4575, 0.5184], ["Ba", 0.9773, 0.677, 0.4852], ["Ta", 0.9566, 0.5522, 0.6264], ["O", 0.2724, 0.5313, 0.7122], ["O", 0.4347, 0.825, 0.7629], ["O", 0.2317, 0.9967, 0.6822], ["O", 0.3623, 0.1313, 0.7448], ["O", 0.6745, 0.5944, 0.7619], ["O", 0.1193, 0.6277, 0.4188], ["O", 0.6219, 0.1098, 0.4204], ["Ta", 0.2318, 0.1416, 0.7114], ["O", 0.9712, 0.4093, 0.7872], ["O", 0.3062, 0.9955, 0.9643], ["O", 0.5954, 0.3992, 0.7049], ["O", 0.854, 0.1607, 0.5585], ["O", 0.0243, 0.721, 0.9511], ["O", 0.8734, 0.9541, 0.6195], ["Ta", 0.873, 0.1286, 0.6124], ["O", 0.7906, 0.7753, 0.4467], ["O", 0.6211, 0.6275, 0.9905], ["O", 0.5198, 0.2037, 0.9599], ["O", 0.3909, 0.0888, 0.8991], ["Ba", 0.9047, 0.3574, 0.5166], ["O", 0.5921, 0.7871, 0.5023], ["Ta", 0.8474, 0.3372, 0.8143], ["O", 0.5893, 0.0283, 0.8058], ["Ba", 0.7442, 0.9857, 0.4816], ["O", 0.966, 0.9694, 0.4516], ["O", 0.8948, 0.1612, 0.8106], ["O", 0.1555, 0.3115, 0.7156], ["Ba", 0.5595, 0.1508, 0.6903], ["O", 0.4439, 0.4453, 0.4369], ["Ba", 0.4225, 0.1808, 0.8233], ["Ta", 0.5583, 0.0655, 0.9228], ["O", 0.3451, 0.8887, 0.524], ["O", 0.8498, 0.8032, 0.5432], ["Ba", 0.1531, 0.0015, 0.4976], ["O", 0.2597, 0.2673, 0.456], ["O", 0.4958, 0.0044, 0.6351], ["O", 0.7768, 0.4823, 0.9566], ["O", 0.6441, 0.1493, 0.8861], ["Ba", 0.9909, 0.4743, 0.9237], ["Ta", 0.7161, 0.6413, 0.8212], ["Ta", 0.583, 0.9003, 0.7702], ["O", 0.225, 0.2898, 0.9175], ["Ba", 0.2511, 0.0599, 0.6078], ["O", 0.0447, 0.6661, 0.5852], ["Ta", 0.3098, 0.4493, 0.9028], ["Ta", 0.0545, 0.0963, 0.7996], ["O", 0.3461, 0.7934, 0.8794], ["O", 0.3748, 0.4673, 0.6376], ["O", 0.8682, 0.8782, 0.9841], ["O", 0.0361, 0.9448, 0.8222], ["O", 0.7576, 0.2092, 0.645], ["O", 0.8678, 0.5156, 0.6735]]}, "structure_after_r2scan": {"lattice_angstrom": [[10.88, 0.0, 0.0], [0.0, 10.88, 0.0], [0.0, 0.0, 33.479]], "sites_fractional": [["Si", 0.0173, 0.0178, 0.4075], ["Si", 0.2326, 0.2255, 0.4071], ["Si", 0.0235, 0.5214, 0.4088], ["Si", 0.2335, 0.7353, 0.4051], ["Si", 0.5234, 0.0086, 0.4042], ["Si", 0.725, 0.2321, 0.4097], ["Si", 0.5062, 0.5136, 0.4064], ["Si", 0.7205, 0.7232, 0.4064], ["Si", 0.1273, 0.3747, 0.3687], ["Si", 0.3759, 0.1213, 0.3673], ["Si", 0.1213, 0.8756, 0.366], ["Si", 0.3733, 0.6259, 0.3656], ["Si", 0.6229, 0.3759, 0.3673], ["Si", 0.8718, 0.1279, 0.3687], ["Si", 0.6253, 0.8674, 0.3637], ["Si", 0.8739, 0.6207, 0.3677], ["Si", 0.9991, 0.2513, 0.3266], ["Si", 0.2501, 0.9986, 0.3254], ["Si", 0.9957, 0.7487, 0.3256], ["Si", 0.2493, 0.4979, 0.3255], ["Si", 0.4996, 0.2496, 0.3258], ["Si", 0.7525, 0.9994, 0.3256], ["Si", 0.4965, 0.7488, 0.3239], ["Si", 0.7509, 0.4966, 0.3257], ["Si", 0.125, 0.125, 0.2843], ["Si", 0.375, 0.375, 0.2843], ["Si", 0.125, 0.625, 0.2843], ["Si", 0.375, 0.875, 0.2843], ["Si", 0.625, 0.125, 0.2843], ["Si", 0.875, 0.375, 0.2843], ["Si", 0.625, 0.625, 0.2843], ["Si", 0.875, 0.875, 0.2843], ["Si", 0.0, 0.0, 0.2437], ["Si", 0.25, 0.25, 0.2437], ["Si", 0.0, 0.5, 0.2437], ["Si", 0.25, 0.75, 0.2437], ["Si", 0.5, 0.0, 0.2437], ["Si", 0.75, 0.25, 0.2437], ["Si", 0.5, 0.5, 0.2437], ["Si", 0.75, 0.75, 0.2437], ["Si", 0.125, 0.375, 0.2031], ["Si", 0.375, 0.125, 0.2031], ["Si", 0.125, 0.875, 0.2031], ["Si", 0.375, 0.625, 0.2031], ["Si", 0.625, 0.375, 0.2031], ["Si", 0.875, 0.125, 0.2031], ["Si", 0.625, 0.875, 0.2031], ["Si", 0.875, 0.625, 0.2031], ["Si", 0.0, 0.25, 0.1625], ["Si", 0.25, 0.0, 0.1625], ["Si", 0.0, 0.75, 0.1625], ["Si", 0.25, 0.5, 0.1625], ["Si", 0.5, 0.25, 0.1625], ["Si", 0.75, 0.0, 0.1625], ["Si", 0.5, 0.75, 0.1625], ["Si", 0.75, 0.5, 0.1625], ["Si", 0.125, 0.125, 0.1219], ["Si", 0.375, 0.375, 0.1219], ["Si", 0.125, 0.625, 0.1219], ["Si", 0.375, 0.875, 0.1219], ["Si", 0.625, 0.125, 0.1219], ["Si", 0.875, 0.375, 0.1219], ["Si", 0.625, 0.625, 0.1219], ["Si", 0.875, 0.875, 0.1219], ["Si", 0.9994, 0.9986, 0.0806], ["Si", 0.2462, 0.2543, 0.0829], ["Si", 0.9995, 0.502, 0.0792], ["Si", 0.2472, 0.7509, 0.0797], ["Si", 0.502, 0.999, 0.0819], ["Si", 0.7521, 0.2487, 0.0796], ["Si", 0.4997, 0.4995, 0.0808], ["Si", 0.7516, 0.7487, 0.081], ["Si", 0.1257, 0.3743, 0.039], ["Si", 0.375, 0.1293, 0.0451], ["Si", 0.1188, 0.8726, 0.0375], ["Si", 0.3723, 0.6242, 0.0394], ["Si", 0.6286, 0.377, 0.0392], ["Si", 0.8774, 0.122, 0.038], ["Si", 0.6244, 0.8736, 0.0408], ["Si", 0.8768, 0.6301, 0.0373], ["Si", 0.0215, 0.2299, 0.9979], ["Si", 0.236, 0.0235, 0.0056], ["Si", 0.9757, 0.774, 0.9924], ["Si", 0.2745, 0.4759, 0.9988], ["Si", 0.4781, 0.2676, 0.0035], ["Si", 0.7647, 0.9767, 0.9995], ["Si", 0.519, 0.7298, 0.0012], ["Si", 0.7289, 0.5256, 0.9983], ["Ta", 0.2308, 0.1211, 0.9251], ["Ta", 0.5646, 0.8777, 0.6306], ["O", 0.2564, 0.2208, 0.5331], ["O", 0.2892, 0.7974, 0.4465], ["Ta", 0.4957, 0.7452, 0.903], ["O", 0.7619, 0.2643, 0.4553], ["O", 0.7601, 0.8409, 0.8121], ["O", 0.7319, 0.9847, 0.7318], ["Ba", 0.831, 0.0383, 0.8689], ["Ta", 0.3212, 0.3479, 0.5024], ["Ta", 0.297, 0.4582, 0.6718], ["O", 0.383, 0.3746, 0.9874], ["O", 0.9007, 0.5114, 0.5964], ["Ba", 0.9588, 0.345, 0.7053], ["Ba", 0.6406, 0.4609, 0.4896], ["O", 0.1078, 0.9615, 0.5704], ["O", 0.6058, 0.612, 0.5672], ["O", 0.6149, 0.6189, 0.4215], ["Ta", 0.4346, 0.8094, 0.4845], ["O", 0.1157, 0.1279, 0.7394], ["O", 0.1279, 0.1194, 0.4182], ["O", 0.4703, 0.7859, 0.9584], ["O", 0.058, 0.216, 0.6374], ["O", 0.7436, 0.483, 0.8204], ["Ba", 0.6451, 0.4086, 0.8987], ["O", 0.692, 0.0262, 0.9595], ["O", 0.8723, 0.3346, 0.8682], ["O", 0.9033, 0.6668, 0.8517], ["O", 0.6336, 0.6768, 0.8679], ["O", 0.112, 0.0443, 0.8976], ["O", 0.5073, 0.4286, 0.7791], ["O", 0.4166, 0.3713, 0.8672], ["Ba", 0.3458, 0.6231, 0.5692], ["O", 0.9698, 0.4922, 0.4525], ["O", 0.4423, 0.6496, 0.4981], ["O", 0.4079, 0.8307, 0.6181], ["O", 0.4962, 0.9455, 0.448], ["O", 0.231, 0.5166, 0.954], ["O", 0.1583, 0.5178, 0.6408], ["Ba", 0.3696, 0.8139, 0.7112], ["O", 0.2077, 0.2072, 0.817], ["Ta", 0.7063, 0.7325, 0.5462], ["Ba", 0.8156, 0.7696, 0.7026], ["Ba", 0.1258, 0.7936, 0.8814], ["O", 0.7676, 0.3274, 0.7648], ["O", 0.4489, 0.5726, 0.9126], ["O", 0.9694, 0.2786, 0.9572], ["Ta", 0.6573, 0.4691, 0.7602], ["O", 0.6963, 0.8215, 0.5984], ["O", 0.4654, 0.3701, 0.5295], ["O", 0.5901, 0.8073, 0.68], ["Ta", 0.9826, 0.8633, 0.5875], ["O", 0.5813, 0.91, 0.8981], ["O", 0.1418, 0.1329, 0.9836], ["Ba", 0.6666, 0.4684, 0.6276], ["O", 0.3586, 0.2791, 0.6675], ["O", 0.956, 0.7729, 0.6397], ["O", 0.2066, 0.5312, 0.8684], ["O", 0.8046, 0.6223, 0.5181], ["Ba", 0.2597, 0.4446, 0.7901], ["O", 0.2154, 0.4707, 0.5179], ["Ba", 0.9767, 0.7282, 0.477], ["Ta", 0.0035, 0.6008, 0.628], ["O", 0.32, 0.5705, 0.7121], ["O", 0.4988, 0.9, 0.7706], ["O", 0.2801, 0.0351, 0.6814], ["O", 0.3942, 0.1747, 0.7456], ["O", 0.712, 0.6412, 0.7676], ["O", 0.1279, 0.6333, 0.419], ["O", 0.6262, 0.1145, 0.4168], ["Ta", 0.2702, 0.1824, 0.7096], ["O", 0.0093, 0.4222, 0.7921], ["O", 0.3009, 0.9942, 0.9624], ["O", 0.6504, 0.4498, 0.7055], ["O", 0.8938, 0.2243, 0.5638], ["O", 0.0257, 0.7253, 0.9502], ["O", 0.899, 0.9971, 0.6176], ["Ta", 0.9104, 0.1709, 0.6155], ["O", 0.7763, 0.7932, 0.4446], ["O", 0.6228, 0.6294, 0.9875], ["O", 0.5165, 0.2008, 0.9615], ["O", 0.3865, 0.0887, 0.8989], ["Ba", 0.9779, 0.4114, 0.5251], ["O", 0.6076, 0.8279, 0.5124], ["Ta", 0.8761, 0.3477, 0.8136], ["O", 0.6604, 0.0861, 0.8089], ["Ba", 0.7538, 0.0098, 0.4782], ["O", 0.9818, 0.9696, 0.4523], ["O", 0.9274, 0.1729, 0.8077], ["O", 0.1942, 0.3528, 0.7135], ["Ba", 0.6081, 0.1789, 0.698], ["O", 0.4528, 0.4436, 0.4449], ["Ba", 0.4454, 0.1726, 0.8253], ["Ta", 0.5526, 0.0669, 0.924], ["O", 0.3471, 0.8788, 0.5243], ["O", 0.8712, 0.8448, 0.5445], ["Ba", 0.1857, 0.0324, 0.4941], ["O", 0.2793, 0.2583, 0.4526], ["O", 0.5532, 0.0461, 0.6354], ["O", 0.7764, 0.479, 0.9557], ["O", 0.6339, 0.161, 0.8884], ["Ba", 0.9921, 0.4806, 0.9244], ["Ta", 0.7556, 0.6664, 0.8281], ["Ta", 0.6579, 0.9459, 0.7796], ["O", 0.2315, 0.293, 0.9162], ["Ba", 0.3001, 0.0885, 0.6056], ["O", 0.0712, 0.7039, 0.581], ["Ta", 0.313, 0.4551, 0.9021], ["Ta", 0.0883, 0.1109, 0.7951], ["O", 0.3625, 0.7871, 0.8759], ["O", 0.4195, 0.5016, 0.6364], ["O", 0.8696, 0.8804, 0.9828], ["O", 0.0857, 0.9548, 0.8138], ["O", 0.7949, 0.2489, 0.649], ["O", 0.9214, 0.5638, 0.6764]]}, "definitions": "The barrier for holes is the channel's valence edge less the insulator's, and that for electrons is the insulator's conduction edge less the channel's. By our own rule, the glass's valence edge passes over one filled level for every 20 anions, which in oxides usually puts it 0.2 to 0.7 eV under the highest, and with nitrogen can put it further. Its conduction edge passes over up to as many empty levels that are spread over fewer than ten atoms.", "run_times": ["r²SCAN and HSE06 on the channel's crystal in our DFT code (8 atoms): 26 s on 16 vCPUs (Intel Xeon).", "melt, quench and vibrations of the glass with PET-MAD, 6 runs (99 atoms): 1,516 to 2,154 s each on 4 vCPUs (AMD EPYC).", "r²SCAN relaxation of the glass in our DFT code, 6 runs (99 atoms): 281 to 821 s each on 16 vCPUs (AMD EPYC, Intel Xeon).", "levels of the glass in our DFT code, once with HSE06 and twice with dielectric-dependent PBE0, 6 runs (99 atoms): 267 to 786 s each on 16 vCPUs (AMD EPYC, Intel Xeon).", "melt and quench of the insulator on the channel with PET-MAD, 10 runs (203 atoms): 536 to 1,494 s each on 16 vCPUs (AMD EPYC, Intel Xeon).", "r²SCAN relaxation of the stack in our DFT code, 10 runs (203 atoms): 139 to 433 s each on 16 vCPUs (AMD EPYC, Intel Xeon)."]}